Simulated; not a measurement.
{"formula": "ThCu4Al8", "space_group": "I4/mmm", "property": "Bader charges", "method": {"name": "r²SCAN, with Bader's analysis of the density", "program": "our DFT code", "known_error": "In our tests on over 100 crystals, our DFT code's and VASP's mean charges of an element differed by 0.01 e in the median, and by about 0.3 e at most, in perchlorates, where our DFT code's match a calculation with all the electrons."}, "notes": ["Sites are numbered by element in the order of the structure's list, and are given only where an element's atoms differ by 0.05 e or more.", "A Bader charge is not an oxidation state: in a salt it's usually smaller, and in an alloy it also counts how the atoms share the space.", "Our own script averages the atoms' charges, and gives any maximum of the density on a bond between two like atoms of a non-metal or metalloid to those atoms.", "Electrons between the atoms, as in an electride, count as an atom's unless the density has a maximum there.", "The values leave out spin–orbit coupling."], "structure": {"cell": {"a": 8.852, "c": 5.117}, "sites": [["Th", "2a", 0, 0, 0], ["Cu", "8f", 0.25, 0.25, 0.25], ["Al", "8i", 0.3504, 0, 0], ["Al", "8j", 0.2784, 0.5, 0]], "relaxed_in": "r²SCAN", "starting_structure": "a calculated one from the Materials Project"}, "values": {"mean_charges_e": {"Th": 1.28, "Cu": -1.26, "Al": 0.47}, "charges_of_unlike_sites_e": {"Al1": 0.39, "Al2": 0.55}, "mean_basin_volumes_Å3": {"Th": 23.1, "Cu": 17.5, "Al": 13.4}}, "ground_state": {"method": "r²SCAN", "program": "our DFT code", "energy_above_hull_meV_per_atom": 14, "magnetic_order": "none"}, "run_times": {"this_property": ["Our DFT code, r²SCAN single point with Bader charges (13 atoms, 500 k-points): 51 s on 4 vCPUs (AMD EPYC)."]}}